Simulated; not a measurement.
{"molecule": "SiF2(NEt2)", "what": "The cross section and rate for the ionisation of (diethylamido)difluorosilicon by electrons, with its polarisability, in the gas", "formula": "C4H10F2NSi", "ligands": {"NEt2": "diethylamido"}, "about": "Each species is calculated as one molecule in vacuum, in its lowest form found. Molecules are chosen to fill series, and some have never been made.", "series": ["The ions of Si(NEt2)X2, in the gas", "The ions of SiF2X, in the gas", "The ions of SiFₙ(NEt2), in the gas"], "method": {"structure": "The lowest form found of the neutral, a doublet, from starts that the learned potential OrbMol-v2 proposed. It was relaxed in ωB97X-D3(BJ), in PySCF.", "cross_section": "The binary-encounter-Bethe (BEB) model of Kim and Rudd (Phys. Rev. A 50, 3954), a formula with no fitted constant, on the binding and kinetic energies of Hartree–Fock orbitals from PySCF 2.15.1. Those are in def2-TZVP. The level with the largest share (98%) of the orbital that ωB97X-D3(BJ)'s ion lacks is moved to ωB97M-V's vertical ionisation energy, as is any that lies above that, and the others keep Hartree–Fock's energies, which are often too deep. The rates depend strongly on those levels, so they're rougher than the peak. It's the total over all the ions that a collision gives, but leaves out excitation followed by autoionisation. Orbitals of like energies are listed together. Atoms beyond Ne have that basis uncontracted, and SBKJC core potentials, after Huo and Kim (Chem. Phys. Lett. 319, 576). Ionisation from those cores is left out.", "on_G₀W₀'s_levels": "The same sum, on ωB97X-D3(BJ)'s orbitals in that basis, with their binding energies from PySCF's G₀W₀ (density-fitted, by analytic continuation), and with no level moved. Each estimates a band of the photoelectron spectrum, without spin–orbit coupling, though beyond about 20 eV a real band often breaks up into satellites. Levels that DFT puts deeper than 40 eV only keep DFT's energies, and are marked so. A level's make-up is Löwdin's, in the free atoms' orbitals. Each spin has levels of its own, which only roughly stand for the ion's multiplets.", "dipole_and_polarisability": "ωB97M-V without its VV10 term, in PySCF, with all electrons in x2c-TZVPPall and diffuse functions. The polarisability is the electronic part alone, from the dipole in small static fields."}, "checks_against_measurements": ["On 13 measured peak cross sections of main-group molecules (etchants, CO2 and halides of Si, Ga, Ge and Sn), BEB on Hartree–Fock's levels is off by a mean of 1.54 Å² (20.6%), and it misses the limits that were set beforehand (20% in values, 50% in their differences, and 85% of those with the right sign). Its mean signed error is -9.8%, and its largest is 3.71 Å². Its differences between related molecules are 38% off, and 10 of the 11 that are clearly not zero have the right sign. On those 13, BEB on G₀W₀'s levels is off by 22.7%, and misses the limits too. On 7 more (alcohols, oxides of nitrogen and C2H2), which are too few to judge, the two are off by 12.5% and 20.6%, or 16.1% and 19.5% with a rough value for SiMe4.", "The rates, and the cross sections away from the peak, aren't checked.", "On 240 measured photoelectron bands up to 20 eV, of 50 small closed-shell molecules with no metal (matched in order), G₀W₀ is off by a mean of 0.24 eV (1.6%) and at most 1.0 eV, which passes the limit of 3% that was set beforehand. On 58 measured first bands of closed shells, many with heavy atoms, G₀W₀ is off by a mean of 0.15 eV (1.3%) and at most 0.5 eV, which passes the limit of 3% that was set beforehand. Radicals' aren't checked.", "On 16 measured polarisabilities (of hydrides, halides, three metallocenes and OsO4), ωB97M-V is off by a mean of 0.31 Å³ (3.6%), which passes the limit of 6% that was set beforehand, as do its trends. It had no case like this one, so this counts as unchecked."], "doubts": ["Some of these results are doubtful; see the notes after them."], "vertical_ionisation_energy_eV": {"ωB97M-V": 7.99, "PBE0-D3(BJ)": 8.02, "r²SCAN-D4": 7.9, "B2GP-PLYP-D3(BJ)": 7.98, "CCSD(T)": 8.06}, "Hartree–Fock_orbitals_[binding_eV,kinetic_eV,electrons]": [[9.4, 37.0, 1, "moved to the ionisation energy"], [10.2, 42.1, 1], [11.3, 37.3, 1], [13.1, 32.2, 2], [13.5, 32.0, 2], [14.2, 29.9, 2], [14.3, 34.0, 2], [14.6, 30.9, 2], [15.7, 34.2, 3], [16.1, 30.8, 3], [17.3, 71.9, 3], [17.7, 62.0, 3], [17.9, 55.2, 1], [18.1, 61.7, 1], [18.2, 73.4, 1], [18.7, 72.7, 1], [19.1, 49.9, 2], [19.1, 75.8, 1], [19.5, 78.4, 1], [20.7, 60.9, 2], [22.3, 40.6, 2], [23.7, 35.1, 2], [26.7, 38.2, 2], [28.2, 36.4, 2], [33.1, 45.7, 2], [43.2, 102.6, 4], [306.0, 435.9, 8], [423.3, 601.8, 2], [715.3, 1013.4, 4]], "BEB_cross_section_Å²": {"8 eV": 0.000847, "10 eV": 0.21, "12 eV": 0.539, "15 eV": 1.4, "20 eV": 4.29, "30 eV": 9.61, "50 eV": 14.6, "70 eV": 16.1, "100 eV": 16.1, "200 eV": 13.4, "500 eV": 8.11, "1000 eV": 4.99}, "its_peak": {"eV": 84, "Å²": 16.3}, "BEB_rate_coefficient_for_Maxwellian_electrons_m³_per_s": {"kT = 2 eV": {"value": 3.3e-16, "with_the_methods'_highest_and_lowest_ionisation_energies": [3.2e-16, 3.5e-16]}, "kT = 3 eV": {"value": 2.4e-15, "with_the_methods'_highest_and_lowest_ionisation_energies": [2.4e-15, 2.5e-15]}, "kT = 5 eV": {"value": 1.6e-14, "with_the_methods'_highest_and_lowest_ionisation_energies": [1.6e-14, 1.7e-14]}, "kT = 10 eV": {"value": 9.5e-14, "with_the_methods'_highest_and_lowest_ionisation_energies": [9.5e-14, 9.5e-14]}}, "on_G₀W₀'s_levels": {"G₀W₀_levels_[binding_eV,kinetic_eV,electrons,make-up]": [[8.4, 38.2, 1, "28% N 2p, 26% Si 3s"], [9.3, 43.5, 1, "62% N 2p"], [10.1, 41.8, 1, "44% N 2p"], [12.5, 33.6, 2, "44% C 2p, 40% H 1s"], [12.8, 32.5, 2, "48% C 2p, 42% H 1s"], [13.4, 35.9, 2, "72% C 2p"], [13.5, 31.4, 2, "51% C 2p, 39% H 1s"], [13.9, 34.1, 2, "47% C 2p, 34% H 1s"], [14.8, 63.9, 3, "55% F 2p, 28% C 2p"], [14.9, 38.6, 2, "48% C 2p, 20% H 1s"], [14.9, 58.6, 1, "47% F 2p, 32% C 2p"], [15.3, 71.9, 2, "76% F 2p"], [15.4, 42.7, 2, "48% C 2p, 25% F 2p"], [15.9, 61.3, 2, "62% F 2p, 20% C 2p"], [16.2, 69.9, 2, "80% F 2p"], [16.6, 59.2, 2, "52% F 2p, 24% C 2p"], [17.0, 48.7, 1, "36% F 2p, 32% C 2p"], [17.2, 56.5, 1, "49% F 2p, 24% C 2p"], [17.4, 45.2, 1, "35% F 2p, 32% C 2p"], [17.5, 43.4, 1, "33% C 2p, 31% F 2p"], [18.6, 54.0, 2, "43% F 2p"], [20.1, 38.9, 2, "23% H 1s, 22% C 2s"], [21.3, 36.1, 2, "36% C 2s, 30% H 1s"], [23.5, 39.2, 2, "42% C 2s, 26% H 1s"], [24.8, 37.5, 2, "58% C 2s, 25% H 1s"], [28.3, 46.4, 2, "42% N 2s, 26% C 2s"], [37.0, 102.8, 4, "86% F 2s"], [280.1, 435.5, 8, "99% C 1s", "DFT's"], [392.3, 601.3, 2, "100% N 1s", "DFT's"], [673.6, 1012.9, 4, "100% F 1s", "DFT's"]], "BEB_cross_section_Å²": {"10 eV": 0.187, "12 eV": 0.603, "15 eV": 1.79, "20 eV": 5.41, "30 eV": 11.4, "50 eV": 16.7, "70 eV": 18.2, "100 eV": 18.1, "200 eV": 14.9, "500 eV": 8.99, "1000 eV": 5.51}, "its_peak": {"eV": 82, "Å²": 18.4}, "BEB_rate_coefficient_for_Maxwellian_electrons_m³_per_s": {"kT = 2 eV": 3.7e-16, "kT = 3 eV": 2.9e-15, "kT = 5 eV": 2e-14, "kT = 10 eV": 1.1e-13}, "agreement": "Its first level, at 8.39 eV, is 5% above ωB97M-V's vertical ionisation energy. Its peak is 13% above that on Hartree–Fock's levels, and its rate at kT = 3 eV is 20% above theirs."}, "in_ωB97M-V": {"dipole_moment_D": 3.02, "mean_polarisability_Å³": 13.1}, "atoms_in_ωB97X-D3(BJ)_Å": "Si 0.000 0.000 0.000; F -0.047 0.111 -1.601; F 0.500 1.412 0.581; C -2.479 -2.584 0.201; C -2.527 -1.107 -0.186; N -1.586 -0.266 0.554; C -1.952 0.078 1.930; C -2.911 1.264 1.994; H -1.486 -3.008 -0.013; H -2.686 -2.730 1.273; H -3.229 -3.158 -0.366; H -2.315 -0.995 -1.260; H -3.543 -0.705 -0.031; H -2.391 -0.803 2.430; H -1.035 0.320 2.491; H -3.841 1.059 1.441; H -2.442 2.158 1.556; H -3.182 1.487 3.038", "notes_on_the_results": {"doubts": ["In the reference determinant of CCSD(T), SiF2(NEt2)⁺ at the neutral's structure is a mixture of spins (⟨S²⟩ is 0.47, against 0.00 for a pure singlet), which makes CCSD(T) less sure."]}, "run_times": ["ωB97X-D3(BJ) relaxations of a neutral species, with its vibrations, and its single points in four functionals and with spin–orbit coupling, and its ions at that structure, its Hartree–Fock orbitals and its dipole in small fields, in PySCF (18 atoms): 801 s on 8 vCPUs (AMD EPYC).", "ωB97X-D3(BJ) single points of a neutral and its cation, with the neutral's Hartree–Fock orbitals and G0W0 levels, in PySCF (18 atoms): 290 s on 8 vCPUs (AMD EPYC)."]}